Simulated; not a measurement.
{"formula": "Ca3Pd4P4", "space_group": "Immm", "property": "electric field gradients and quadrupole couplings", "method": {"name": "r²SCAN", "program": "dft", "known_error": "In our tests on 74 crystals, 83 quadrupole couplings of various elements lay typically 10% from the measured ones, and within 25% four times in five, though small ones can be far off."}, "notes": ["The gradients are for atoms at rest. Vzz is the tensor's principal value of largest size. A coupling is the size of eQVzz/h, for the isotope's tabulated quadrupole moment Q (Stone, IAEA, INDC(NDS)-0833, 2021). A site's number counts its element's sites in the structure's order."], "caution": "Some of these results are doubtful; see the notes after them.", "structure": {"cell": {"a": 4.08, "b": 4.094, "c": 24.069}, "sites": [["Ca", "2a", 0, 0, 0], ["Ca", "4j", 0.5, 0, 0.3539], ["Pd", "4i", 0, 0, 0.2492], ["Pd", "4j", 0.5, 0, 0.095], ["P", "4i", 0, 0, 0.453], ["P", "4j", 0.5, 0, 0.192]], "relaxed_in": "r²SCAN", "starting_structure": "a calculated one from the Alexandria database"}, "values": {"sites": {"Ca1": {"Vzz_1e21_V_per_m2": 1.56, "asymmetry": 0.06, "Vzz_axis": "along b", "isotope": "43Ca", "quadrupole_coupling_size_MHz": 1.54, "highest_NQR_line_MHz": 0.329}, "Ca2": {"Vzz_1e21_V_per_m2": 0.25, "asymmetry": 0.93, "Vzz_axis": "along c", "isotope": "43Ca", "quadrupole_coupling_size_MHz": 0.249, "highest_NQR_line_MHz": 0.048}, "Pd1": {"Vzz_1e21_V_per_m2": null}, "Pd2": {"Vzz_1e21_V_per_m2": null}, "P1": {"Vzz_1e21_V_per_m2": 7.39, "asymmetry": 0.09}, "P2": {"Vzz_1e21_V_per_m2": -1.35, "asymmetry": 0.11}}}, "ground_state": {"method": "r²SCAN", "program": "dft", "energy_above_hull_meV_per_atom": 29, "magnetic_order": "none"}, "notes_on_the_results": {"notes": ["In 10²¹ V/m², Vzz comes out as +1.99 (asymmetry 0.06) at Pd1 and +15.0 (asymmetry 0.09) at Pd2. That isn't given as a value, since it's what is left of large parts that cancel, on which our codes have disagreed.", "At Ca2, a coarser mesh of k-points changes the gradient by 5%.", "At P1 and P2, a coarser mesh of k-points may change the gradient by up to a quarter, or by 0.04 × 10²¹ V/m² where it is small.", "Where the asymmetry is near 1, Vzz's sign and axis say little.", "The remaining notes are on the crystal's structure and ground state.", "The crystal lies 29 meV per atom above another structure of this formula, one from OQMD in space group Pmmm."]}, "run_times": {"this_property": ["r²SCAN single point with electric field gradients, 2 runs (11 atoms): 14 s (560 k-points) and 18 s (960 k-points) on 16 vCPUs (Intel Xeon)."]}}